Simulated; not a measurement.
{"series": "A molecule breaks one of a surface atom's bonds (the etchant: HF; the surface: Si(111), with one H on each top Si atom; the site: 1; the bond: to *Si (a back bond); the atom's end groups: HCl₂; the atom's bonds to the solid: 1; the added atom: Ge)", "what_changes": "the proton's relay", "about": "These values are gathered from the members' own records, and the series may have further members that aren't given here. A pair of members is compared in the methods that have both. The methods disagree on it if two put it in opposite orders, each by more than any stated margin, and it's otherwise too close to tell if one is within that margin. Signs are counted likewise. A percentage is null where the mean size is within the margin. Agreement between methods doesn't show that they're right.", "quantities": [{"quantity": "the barrier from the lowest earlier minimum on the surface to the saddle, in eV", "methods_and_checks": ["Plane-wave PAW DFT on slabs in VASP 6.6.1, with no zero-point terms. A learned potential proposed the structures, r²SCAN+rVV10 converged them, and any other method is a single point on those. Where 17 saddles from the same search were set against experiments, mostly for small molecules on silicon and metals, r²SCAN+rVV10's energy from the gas was off by 0.38 eV on average (70% of their mean size), and too low in 16. Against seven measured activation energies of eliminations from silanes, halodisilanes and germanes in the gas, r²SCAN+rVV10 with zero-point terms was off by 0.18 eV on average (8%), and missed our mark on the changes between like reactions (0.28 eV off, or about 100% of their mean size). On those molecules ωB97M-V (7%) and CCSD(T) (5%) met our marks. The highest step of one atom's removal didn't predict the measured activation energies of eight whole etches of Si and SiO₂, and missed our mark. Three of those, all by halogens or their atoms, had a stage for which no path to a stable product was found, and the other five were off by 0.8 eV on average (about 80%). These checks, and any counts of repeated searches, are from calculations in our DFT code, another code. The quickest 26 of 28 steps that were searched afresh in both codes had the same sort of outcome, though in one a search found only a part of the path. Their r²SCAN+rVV10 barriers and other energies differed by a mean 0.018 eV (under 2%), and by at most 0.05 eV but for two reaction energies (0.13 and 0.28 eV), whose searches probably found different products. The other 2 weren't compared. RPBE has no dispersion term, so can put a state that dispersion binds, as it does a large adsorbed molecule, far too high. The methods' agreement is therefore also counted without it. A value “on a cluster” is a hybrid's on the slab, corrected to the named method on a cluster that is cut from it, and so isn't independent of that hybrid's."], "members": [{"member": "H₂O", "r²SCAN+rVV10": 2.04, "CCSD(T) on a cluster": 2.49, "HSE06-D3(BJ)": 2.25, "rev-vdW-DF2": 2.05, "RPBE": 2.26, "ωB97M-V on a cluster": 2.34}, {"member": "none", "r²SCAN+rVV10": 2.02, "CCSD(T) on a cluster": 2.42, "HSE06-D3(BJ)": 2.23, "rev-vdW-DF2": 1.98, "RPBE": 2.03, "ωB97M-V on a cluster": 2.31}], "agreement": {"margin": 0.03, "all methods but CCSD(T) on a cluster and RPBE and ωB97M-V on a cluster": {"on_each_member's_sign": {"agree": 2, "disagree": 0}, "on_each_pair's_order": {"agree": 0, "disagree": 0, "too_close_to_tell": 1}}, "all methods": {"on_each_member's_sign": {"agree": 2, "disagree": 0}, "on_each_pair's_order": {"agree": 0, "disagree": 0, "too_close_to_tell": 1}}, "HSE06-D3(BJ) against r²SCAN+rVV10": {"on_each_member's_sign": {"agree": 2, "disagree": 0}, "on_each_pair's_order": {"agree": 0, "disagree": 0, "too_close_to_tell": 1}, "mean_difference": 0.21, "mean_absolute_difference_as_percent_of_the_mean_size": 10.3, "mean_absolute_difference_in_changes_between_members_as_percent_of_their_mean_size": null}, "rev-vdW-DF2 against r²SCAN+rVV10": {"on_each_member's_sign": {"agree": 2, "disagree": 0}, "on_each_pair's_order": {"agree": 0, "disagree": 0, "too_close_to_tell": 1}, "mean_difference": -0.015, "mean_absolute_difference_as_percent_of_the_mean_size": 1.2, "mean_absolute_difference_in_changes_between_members_as_percent_of_their_mean_size": null}, "CCSD(T) on a cluster against r²SCAN+rVV10": {"on_each_member's_sign": {"agree": 2, "disagree": 0}, "on_each_pair's_order": {"agree": 0, "disagree": 0, "too_close_to_tell": 1}, "mean_difference": 0.425, "mean_absolute_difference_as_percent_of_the_mean_size": 20.9, "mean_absolute_difference_in_changes_between_members_as_percent_of_their_mean_size": null}, "RPBE against r²SCAN+rVV10": {"on_each_member's_sign": {"agree": 2, "disagree": 0}, "on_each_pair's_order": {"agree": 0, "disagree": 0, "too_close_to_tell": 1}, "mean_difference": 0.115, "mean_absolute_difference_as_percent_of_the_mean_size": 5.7, "mean_absolute_difference_in_changes_between_members_as_percent_of_their_mean_size": null}, "ωB97M-V on a cluster against r²SCAN+rVV10": {"on_each_member's_sign": {"agree": 2, "disagree": 0}, "on_each_pair's_order": {"agree": 0, "disagree": 0, "too_close_to_tell": 1}, "mean_difference": 0.295, "mean_absolute_difference_as_percent_of_the_mean_size": 14.5, "mean_absolute_difference_in_changes_between_members_as_percent_of_their_mean_size": null}}}, {"quantity": "the largest rise on the whole way from the reactants to the products, any desorption included, in eV", "methods_and_checks": ["Plane-wave PAW DFT on slabs in VASP 6.6.1, with no zero-point terms. A learned potential proposed the structures, r²SCAN+rVV10 converged them, and any other method is a single point on those. Where 17 saddles from the same search were set against experiments, mostly for small molecules on silicon and metals, r²SCAN+rVV10's energy from the gas was off by 0.38 eV on average (70% of their mean size), and too low in 16. Against seven measured activation energies of eliminations from silanes, halodisilanes and germanes in the gas, r²SCAN+rVV10 with zero-point terms was off by 0.18 eV on average (8%), and missed our mark on the changes between like reactions (0.28 eV off, or about 100% of their mean size). On those molecules ωB97M-V (7%) and CCSD(T) (5%) met our marks. The highest step of one atom's removal didn't predict the measured activation energies of eight whole etches of Si and SiO₂, and missed our mark. Three of those, all by halogens or their atoms, had a stage for which no path to a stable product was found, and the other five were off by 0.8 eV on average (about 80%). These checks, and any counts of repeated searches, are from calculations in our DFT code, another code. The quickest 26 of 28 steps that were searched afresh in both codes had the same sort of outcome, though in one a search found only a part of the path. Their r²SCAN+rVV10 barriers and other energies differed by a mean 0.018 eV (under 2%), and by at most 0.05 eV but for two reaction energies (0.13 and 0.28 eV), whose searches probably found different products. The other 2 weren't compared. RPBE has no dispersion term, so can put a state that dispersion binds, as it does a large adsorbed molecule, far too high. The methods' agreement is therefore also counted without it. A value “on a cluster” is a hybrid's on the slab, corrected to the named method on a cluster that is cut from it, and so isn't independent of that hybrid's."], "members": [{"member": "H₂O", "r²SCAN+rVV10": 2.04, "CCSD(T) on a cluster": 2.49, "HSE06-D3(BJ)": 2.25, "rev-vdW-DF2": 2.05, "RPBE": 2.26, "ωB97M-V on a cluster": 2.34}, {"member": "none", "r²SCAN+rVV10": 2.02, "CCSD(T) on a cluster": 2.42, "HSE06-D3(BJ)": 2.23, "rev-vdW-DF2": 1.98, "RPBE": 2.03, "ωB97M-V on a cluster": 2.31}], "agreement": {"margin": 0.03, "all methods but CCSD(T) on a cluster and RPBE and ωB97M-V on a cluster": {"on_each_member's_sign": {"agree": 2, "disagree": 0}, "on_each_pair's_order": {"agree": 0, "disagree": 0, "too_close_to_tell": 1}}, "all methods": {"on_each_member's_sign": {"agree": 2, "disagree": 0}, "on_each_pair's_order": {"agree": 0, "disagree": 0, "too_close_to_tell": 1}}, "HSE06-D3(BJ) against r²SCAN+rVV10": {"on_each_member's_sign": {"agree": 2, "disagree": 0}, "on_each_pair's_order": {"agree": 0, "disagree": 0, "too_close_to_tell": 1}, "mean_difference": 0.21, "mean_absolute_difference_as_percent_of_the_mean_size": 10.3, "mean_absolute_difference_in_changes_between_members_as_percent_of_their_mean_size": null}, "rev-vdW-DF2 against r²SCAN+rVV10": {"on_each_member's_sign": {"agree": 2, "disagree": 0}, "on_each_pair's_order": {"agree": 0, "disagree": 0, "too_close_to_tell": 1}, "mean_difference": -0.015, "mean_absolute_difference_as_percent_of_the_mean_size": 1.2, "mean_absolute_difference_in_changes_between_members_as_percent_of_their_mean_size": null}, "CCSD(T) on a cluster against r²SCAN+rVV10": {"on_each_member's_sign": {"agree": 2, "disagree": 0}, "on_each_pair's_order": {"agree": 0, "disagree": 0, "too_close_to_tell": 1}, "mean_difference": 0.425, "mean_absolute_difference_as_percent_of_the_mean_size": 20.9, "mean_absolute_difference_in_changes_between_members_as_percent_of_their_mean_size": null}, "RPBE against r²SCAN+rVV10": {"on_each_member's_sign": {"agree": 2, "disagree": 0}, "on_each_pair's_order": {"agree": 0, "disagree": 0, "too_close_to_tell": 1}, "mean_difference": 0.115, "mean_absolute_difference_as_percent_of_the_mean_size": 5.7, "mean_absolute_difference_in_changes_between_members_as_percent_of_their_mean_size": null}, "ωB97M-V on a cluster against r²SCAN+rVV10": {"on_each_member's_sign": {"agree": 2, "disagree": 0}, "on_each_pair's_order": {"agree": 0, "disagree": 0, "too_close_to_tell": 1}, "mean_difference": 0.295, "mean_absolute_difference_as_percent_of_the_mean_size": 14.5, "mean_absolute_difference_in_changes_between_members_as_percent_of_their_mean_size": null}}}, {"quantity": "the saddle's energy from the gas, in eV", "methods_and_checks": ["Plane-wave PAW DFT on slabs in VASP 6.6.1, with no zero-point terms. A learned potential proposed the structures, r²SCAN+rVV10 converged them, and any other method is a single point on those. Where 17 saddles from the same search were set against experiments, mostly for small molecules on silicon and metals, r²SCAN+rVV10's energy from the gas was off by 0.38 eV on average (70% of their mean size), and too low in 16. Against seven measured activation energies of eliminations from silanes, halodisilanes and germanes in the gas, r²SCAN+rVV10 with zero-point terms was off by 0.18 eV on average (8%), and missed our mark on the changes between like reactions (0.28 eV off, or about 100% of their mean size). On those molecules ωB97M-V (7%) and CCSD(T) (5%) met our marks. The highest step of one atom's removal didn't predict the measured activation energies of eight whole etches of Si and SiO₂, and missed our mark. Three of those, all by halogens or their atoms, had a stage for which no path to a stable product was found, and the other five were off by 0.8 eV on average (about 80%). These checks, and any counts of repeated searches, are from calculations in our DFT code, another code. The quickest 26 of 28 steps that were searched afresh in both codes had the same sort of outcome, though in one a search found only a part of the path. Their r²SCAN+rVV10 barriers and other energies differed by a mean 0.018 eV (under 2%), and by at most 0.05 eV but for two reaction energies (0.13 and 0.28 eV), whose searches probably found different products. The other 2 weren't compared. RPBE has no dispersion term, so can put a state that dispersion binds, as it does a large adsorbed molecule, far too high. The methods' agreement is therefore also counted without it. A value “on a cluster” is a hybrid's on the slab, corrected to the named method on a cluster that is cut from it, and so isn't independent of that hybrid's."], "members": [{"member": "H₂O", "r²SCAN+rVV10": 1.16, "CCSD(T) on a cluster": 1.79, "HSE06-D3(BJ)": 1.45, "rev-vdW-DF2": 1.23, "RPBE": 1.92, "ωB97M-V on a cluster": 1.58}, {"member": "none", "r²SCAN+rVV10": 1.73, "CCSD(T) on a cluster": 2.22, "HSE06-D3(BJ)": 1.98, "rev-vdW-DF2": 1.71, "RPBE": 1.95, "ωB97M-V on a cluster": 2.07}], "agreement": {"margin": 0.03, "all methods but CCSD(T) on a cluster and RPBE and ωB97M-V on a cluster": {"on_each_member's_sign": {"agree": 2, "disagree": 0}, "on_each_pair's_order": {"agree": 1, "disagree": 0}}, "all methods": {"on_each_member's_sign": {"agree": 2, "disagree": 0}, "on_each_pair's_order": {"agree": 0, "disagree": 0, "too_close_to_tell": 1}}, "HSE06-D3(BJ) against r²SCAN+rVV10": {"on_each_member's_sign": {"agree": 2, "disagree": 0}, "on_each_pair's_order": {"agree": 1, "disagree": 0}, "mean_difference": 0.27, "mean_absolute_difference_as_percent_of_the_mean_size": 18.7, "mean_absolute_difference_in_changes_between_members_as_percent_of_their_mean_size": 7.0}, "rev-vdW-DF2 against r²SCAN+rVV10": {"on_each_member's_sign": {"agree": 2, "disagree": 0}, "on_each_pair's_order": {"agree": 1, "disagree": 0}, "mean_difference": 0.025, "mean_absolute_difference_as_percent_of_the_mean_size": 3.1, "mean_absolute_difference_in_changes_between_members_as_percent_of_their_mean_size": 15.8}, "CCSD(T) on a cluster against r²SCAN+rVV10": {"on_each_member's_sign": {"agree": 2, "disagree": 0}, "on_each_pair's_order": {"agree": 1, "disagree": 0}, "mean_difference": 0.56, "mean_absolute_difference_as_percent_of_the_mean_size": 38.8, "mean_absolute_difference_in_changes_between_members_as_percent_of_their_mean_size": 24.6}, "RPBE against r²SCAN+rVV10": {"on_each_member's_sign": {"agree": 2, "disagree": 0}, "on_each_pair's_order": {"agree": 0, "disagree": 0, "too_close_to_tell": 1}, "mean_difference": 0.49, "mean_absolute_difference_as_percent_of_the_mean_size": 33.9, "mean_absolute_difference_in_changes_between_members_as_percent_of_their_mean_size": 94.7}, "ωB97M-V on a cluster against r²SCAN+rVV10": {"on_each_member's_sign": {"agree": 2, "disagree": 0}, "on_each_pair's_order": {"agree": 1, "disagree": 0}, "mean_difference": 0.38, "mean_absolute_difference_as_percent_of_the_mean_size": 26.3, "mean_absolute_difference_in_changes_between_members_as_percent_of_their_mean_size": 14.0}}}, {"quantity": "the adsorption energy, in eV", "methods_and_checks": ["Plane-wave PAW DFT on slabs in VASP 6.6.1, with no zero-point terms. A learned potential proposed the structures, r²SCAN+rVV10 converged them, and any other method is a single point on those. Where 17 saddles from the same search were set against experiments, mostly for small molecules on silicon and metals, r²SCAN+rVV10's energy from the gas was off by 0.38 eV on average (70% of their mean size), and too low in 16. Against seven measured activation energies of eliminations from silanes, halodisilanes and germanes in the gas, r²SCAN+rVV10 with zero-point terms was off by 0.18 eV on average (8%), and missed our mark on the changes between like reactions (0.28 eV off, or about 100% of their mean size). On those molecules ωB97M-V (7%) and CCSD(T) (5%) met our marks. The highest step of one atom's removal didn't predict the measured activation energies of eight whole etches of Si and SiO₂, and missed our mark. Three of those, all by halogens or their atoms, had a stage for which no path to a stable product was found, and the other five were off by 0.8 eV on average (about 80%). These checks, and any counts of repeated searches, are from calculations in our DFT code, another code. The quickest 26 of 28 steps that were searched afresh in both codes had the same sort of outcome, though in one a search found only a part of the path. Their r²SCAN+rVV10 barriers and other energies differed by a mean 0.018 eV (under 2%), and by at most 0.05 eV but for two reaction energies (0.13 and 0.28 eV), whose searches probably found different products. The other 2 weren't compared. RPBE has no dispersion term, so can put a state that dispersion binds, as it does a large adsorbed molecule, far too high. The methods' agreement is therefore also counted without it. A value “on a cluster” is a hybrid's on the slab, corrected to the named method on a cluster that is cut from it, and so isn't independent of that hybrid's."], "members": [{"member": "H₂O", "r²SCAN+rVV10": -0.88, "CCSD(T) on a cluster": -0.7, "HSE06-D3(BJ)": -0.79, "rev-vdW-DF2": -0.82, "RPBE": -0.34, "ωB97M-V on a cluster": -0.76}, {"member": "none", "r²SCAN+rVV10": -0.29, "CCSD(T) on a cluster": -0.21, "HSE06-D3(BJ)": -0.25, "rev-vdW-DF2": -0.26, "RPBE": -0.08, "ωB97M-V on a cluster": -0.24}], "agreement": {"margin": 0.03, "all methods but CCSD(T) on a cluster and RPBE and ωB97M-V on a cluster": {"on_each_member's_sign": {"agree": 2, "disagree": 0}, "on_each_pair's_order": {"agree": 1, "disagree": 0}}, "all methods": {"on_each_member's_sign": {"agree": 2, "disagree": 0}, "on_each_pair's_order": {"agree": 1, "disagree": 0}}, "HSE06-D3(BJ) against r²SCAN+rVV10": {"on_each_member's_sign": {"agree": 2, "disagree": 0}, "on_each_pair's_order": {"agree": 1, "disagree": 0}, "mean_difference": 0.065, "mean_absolute_difference_as_percent_of_the_mean_size": 11.1, "mean_absolute_difference_in_changes_between_members_as_percent_of_their_mean_size": 8.5}, "rev-vdW-DF2 against r²SCAN+rVV10": {"on_each_member's_sign": {"agree": 2, "disagree": 0}, "on_each_pair's_order": {"agree": 1, "disagree": 0}, "mean_difference": 0.045, "mean_absolute_difference_as_percent_of_the_mean_size": 7.7, "mean_absolute_difference_in_changes_between_members_as_percent_of_their_mean_size": 5.1}, "CCSD(T) on a cluster against r²SCAN+rVV10": {"on_each_member's_sign": {"agree": 2, "disagree": 0}, "on_each_pair's_order": {"agree": 1, "disagree": 0}, "mean_difference": 0.13, "mean_absolute_difference_as_percent_of_the_mean_size": 22.2, "mean_absolute_difference_in_changes_between_members_as_percent_of_their_mean_size": 16.9}, "RPBE against r²SCAN+rVV10": {"on_each_member's_sign": {"agree": 2, "disagree": 0}, "on_each_pair's_order": {"agree": 1, "disagree": 0}, "mean_difference": 0.375, "mean_absolute_difference_as_percent_of_the_mean_size": 64.1, "mean_absolute_difference_in_changes_between_members_as_percent_of_their_mean_size": 55.9}, "ωB97M-V on a cluster against r²SCAN+rVV10": {"on_each_member's_sign": {"agree": 2, "disagree": 0}, "on_each_pair's_order": {"agree": 1, "disagree": 0}, "mean_difference": 0.085, "mean_absolute_difference_as_percent_of_the_mean_size": 14.5, "mean_absolute_difference_in_changes_between_members_as_percent_of_their_mean_size": 11.9}}}, {"quantity": "the reaction energy, in eV", "methods_and_checks": ["Plane-wave PAW DFT on slabs in VASP 6.6.1, with no zero-point terms. A learned potential proposed the structures, r²SCAN+rVV10 converged them, and any other method is a single point on those. Where 17 saddles from the same search were set against experiments, mostly for small molecules on silicon and metals, r²SCAN+rVV10's energy from the gas was off by 0.38 eV on average (70% of their mean size), and too low in 16. Against seven measured activation energies of eliminations from silanes, halodisilanes and germanes in the gas, r²SCAN+rVV10 with zero-point terms was off by 0.18 eV on average (8%), and missed our mark on the changes between like reactions (0.28 eV off, or about 100% of their mean size). On those molecules ωB97M-V (7%) and CCSD(T) (5%) met our marks. The highest step of one atom's removal didn't predict the measured activation energies of eight whole etches of Si and SiO₂, and missed our mark. Three of those, all by halogens or their atoms, had a stage for which no path to a stable product was found, and the other five were off by 0.8 eV on average (about 80%). These checks, and any counts of repeated searches, are from calculations in our DFT code, another code. The quickest 26 of 28 steps that were searched afresh in both codes had the same sort of outcome, though in one a search found only a part of the path. Their r²SCAN+rVV10 barriers and other energies differed by a mean 0.018 eV (under 2%), and by at most 0.05 eV but for two reaction energies (0.13 and 0.28 eV), whose searches probably found different products. The other 2 weren't compared. RPBE has no dispersion term, so can put a state that dispersion binds, as it does a large adsorbed molecule, far too high. The methods' agreement is therefore also counted without it. A value “on a cluster” is a hybrid's on the slab, corrected to the named method on a cluster that is cut from it, and so isn't independent of that hybrid's. A relay comes back unchanged, so it can't change this energy. Any differences here only show which forms of the surface and the product each case's search found."], "members": [{"member": "H₂O", "r²SCAN+rVV10": 0.04, "CCSD(T) on a cluster": 0.18, "HSE06-D3(BJ)": 0.36, "rev-vdW-DF2": 0.15, "RPBE": -0.37, "ωB97M-V on a cluster": 0.15}, {"member": "none", "r²SCAN+rVV10": 0.04, "CCSD(T) on a cluster": 0.19, "HSE06-D3(BJ)": 0.36, "rev-vdW-DF2": 0.15, "RPBE": -0.37, "ωB97M-V on a cluster": 0.15}], "agreement": {"margin": 0.03, "all methods but CCSD(T) on a cluster and RPBE and ωB97M-V on a cluster": {"on_each_member's_sign": {"agree": 2, "disagree": 0}, "on_each_pair's_order": {"agree": 0, "disagree": 0, "too_close_to_tell": 1}}, "all methods": {"on_each_member's_sign": {"agree": 0, "disagree": 2}, "on_each_pair's_order": {"agree": 0, "disagree": 0, "too_close_to_tell": 1}}, "HSE06-D3(BJ) against r²SCAN+rVV10": {"on_each_member's_sign": {"agree": 2, "disagree": 0}, "on_each_pair's_order": {"agree": 0, "disagree": 0, "too_close_to_tell": 1}, "mean_difference": 0.32, "mean_absolute_difference_as_percent_of_the_mean_size": 800.0, "mean_absolute_difference_in_changes_between_members_as_percent_of_their_mean_size": null}, "rev-vdW-DF2 against r²SCAN+rVV10": {"on_each_member's_sign": {"agree": 2, "disagree": 0}, "on_each_pair's_order": {"agree": 0, "disagree": 0, "too_close_to_tell": 1}, "mean_difference": 0.11, "mean_absolute_difference_as_percent_of_the_mean_size": 275.0, "mean_absolute_difference_in_changes_between_members_as_percent_of_their_mean_size": null}, "CCSD(T) on a cluster against r²SCAN+rVV10": {"on_each_member's_sign": {"agree": 2, "disagree": 0}, "on_each_pair's_order": {"agree": 0, "disagree": 0, "too_close_to_tell": 1}, "mean_difference": 0.145, "mean_absolute_difference_as_percent_of_the_mean_size": 362.5, "mean_absolute_difference_in_changes_between_members_as_percent_of_their_mean_size": null}, "RPBE against r²SCAN+rVV10": {"on_each_member's_sign": {"agree": 0, "disagree": 2}, "on_each_pair's_order": {"agree": 0, "disagree": 0, "too_close_to_tell": 1}, "mean_difference": -0.41, "mean_absolute_difference_as_percent_of_the_mean_size": 1025.0, "mean_absolute_difference_in_changes_between_members_as_percent_of_their_mean_size": null}, "ωB97M-V on a cluster against r²SCAN+rVV10": {"on_each_member's_sign": {"agree": 2, "disagree": 0}, "on_each_pair's_order": {"agree": 0, "disagree": 0, "too_close_to_tell": 1}, "mean_difference": 0.11, "mean_absolute_difference_as_percent_of_the_mean_size": 275.0, "mean_absolute_difference_in_changes_between_members_as_percent_of_their_mean_size": null}}}]}